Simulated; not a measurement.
{"formula": "Ca3SnTe4", "space_group": "Cmmm", "property": "electric field gradients and quadrupole couplings", "method": {"name": "r²SCAN+rVV10", "program": "dft", "known_error": "In our tests on 74 crystals, 83 quadrupole couplings of various elements lay typically 10% from the measured ones, and within 25% four times in five, though small ones can be far off."}, "notes": ["The gradients are for atoms at rest. Vzz is the tensor's principal value of largest size. A coupling is the size of eQVzz/h, for the isotope's tabulated quadrupole moment Q (Stone, IAEA, INDC(NDS)-0833, 2021). A site's number counts its element's sites in the structure's order.", "Spin–orbit coupling is left out, which can move the gradients at and beside Sn and Te. In our tests it moved some heavy elements' by next to nothing, and Bi's in Bi₂Se₃ by over half.", "The remaining notes are on the crystal's structure and ground state.", "The gap in r²SCAN+rVV10 is typically 20 to 30% too narrow, by our tests."], "caution": "Some of these results are doubtful; see the notes after them.", "structure": {"cell": {"a": 9.014, "b": 12.731, "c": 4.491}, "sites": [["Ca", "2a", 0, 0, 0], ["Ca", "4f", 0.25, 0.25, 0.5], ["Sn", "2b", 0.5, 0, 0], ["Te", "4h", 0.2492, 0, 0.5], ["Te", "4i", 0, 0.2498, 0]], "relaxed_in": "r²SCAN+rVV10", "starting_structure": "a calculated one from the Alexandria database"}, "values": {"sites": {"Ca1": {"Vzz_1e21_V_per_m2": -0.065, "asymmetry": 0.17, "Vzz_axis": "along a", "isotope": "43Ca", "quadrupole_coupling_size_MHz": 0.064, "highest_NQR_line_MHz": 0.014}, "Ca2": {"Vzz_1e21_V_per_m2": -0.03, "asymmetry": 0.95, "Vzz_axis": "at 48° to its shortest bond (to Te)", "isotope": "43Ca", "quadrupole_coupling_size_MHz": 0.029, "highest_NQR_line_MHz": 0.006}, "Sn": {"Vzz_1e21_V_per_m2": -0.85, "asymmetry": 0.41}, "Te1": {"Vzz_1e21_V_per_m2": -11.3, "asymmetry": 0.18}, "Te2": {"Vzz_1e21_V_per_m2": 11.1, "asymmetry": 0.03}}}, "ground_state": {"method": "r²SCAN+rVV10", "program": "dft", "energy_above_hull_meV_per_atom": 29, "magnetic_order": "none"}, "notes_on_the_results": {"notes": ["Where the asymmetry is near 1, Vzz's sign and axis say little."]}, "run_times": {"this_property": ["r²SCAN+rVV10 single point with electric field gradients (8 atoms, 144 k-points): 14 s on 4 vCPUs (AMD EPYC)."]}}